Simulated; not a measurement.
{"formula": "SnGeSe4", "space_group": "P-42c", "property": "infrared spectrum", "method": {"name": "r²SCAN+rVV10, from the harmonic vibrations at Γ and the Born charges, with the response to a field in r²SCAN", "program": "dft", "known_error": "In our tests of r²SCAN on 200 measured infrared and Raman lines of 41 crystals, half of the frequencies were within 1.6% and nine in ten within 7%, soft ones worst, but no intensity was compared with a measurement."}, "notes": ["By symmetry, the optical modes are 3A1 + 4B1, seen in Raman spectra alone; 4B2 + 9E, seen in both Raman and infrared spectra; and 4A2, seen in neither.", "Only a few kinds of bond are examined in naming a mode's motion, so it may also stretch others.", "The lines are at their harmonic, transverse frequencies. Stability away from Γ wasn't calculated. Intensities are areas, averaged over directions and for a mole of the formula as it's written. A relative one has the largest as 100, and is null where symmetry forbids the line. Brackets give the direction of the field that is absorbed. Only the main shares of the kinetic energy are given.", "The values leave out spin–orbit coupling."], "caution": "The crystal's structure or ground state is in some doubt; see the notes after the results.", "values": {"infrared_active_lines": 13, "strongest_line_cm-1": 225, "its_intensity_km_per_mol": 368, "total_intensity_km_per_mol": 1011, "highest_polar_longitudinal_frequency_cm-1": 311, "lines": [{"frequency_cm-1": 53, "symmetry": "E (⊥ c)", "relative_intensity": 0, "raman_active": true, "kinetic_energy": "Se 98%"}, {"frequency_cm-1": 56, "symmetry": "E (⊥ c)", "relative_intensity": 6, "raman_active": true, "kinetic_energy": "Se 93%"}, {"frequency_cm-1": 60, "symmetry": "E (⊥ c)", "relative_intensity": 1, "raman_active": true, "kinetic_energy": "Se 54%, Sn 26%, Ge 21%"}, {"frequency_cm-1": 67, "symmetry": "B2 (∥ c)", "relative_intensity": 8, "raman_active": true, "kinetic_energy": "Se 69%, Sn 30%"}, {"frequency_cm-1": 69, "symmetry": "A2", "relative_intensity": null, "raman_active": false, "kinetic_energy": "Se 96%"}, {"frequency_cm-1": 74, "symmetry": "E (⊥ c)", "relative_intensity": 0, "raman_active": true, "kinetic_energy": "Se 46%, Sn 44%"}, {"frequency_cm-1": 85, "symmetry": "B1", "relative_intensity": null, "raman_active": true, "kinetic_energy": "Se 74%, Sn 26%"}, {"frequency_cm-1": 94, "symmetry": "A1", "relative_intensity": null, "raman_active": true, "kinetic_energy": "Se 100%"}, {"frequency_cm-1": 103, "symmetry": "A2", "relative_intensity": null, "raman_active": false, "kinetic_energy": "Se 63%, Ge 37%"}, {"frequency_cm-1": 105, "symmetry": "B1", "relative_intensity": null, "raman_active": true, "kinetic_energy": "Se 57%, Sn 43%"}, {"frequency_cm-1": 118, "symmetry": "E (⊥ c)", "relative_intensity": 3, "raman_active": true, "kinetic_energy": "Se 61%, Ge 31%"}, {"frequency_cm-1": 131, "symmetry": "B2 (∥ c)", "relative_intensity": 2, "raman_active": true, "kinetic_energy": "Se 63%, Ge 29%"}, {"frequency_cm-1": 178, "symmetry": "A2", "relative_intensity": null, "raman_active": false, "kinetic_energy": "Se 99%"}, {"frequency_cm-1": 189, "symmetry": "A1", "relative_intensity": null, "raman_active": true, "kinetic_energy": "Se 100%"}, {"frequency_cm-1": 204, "symmetry": "B1", "relative_intensity": null, "raman_active": true, "kinetic_energy": "Se 100%"}, {"frequency_cm-1": 206, "symmetry": "B2 (∥ c)", "relative_intensity": 51, "raman_active": true, "kinetic_energy": "Se 64%, Sn 36%"}, {"frequency_cm-1": 207, "symmetry": "A1", "relative_intensity": null, "raman_active": true, "kinetic_energy": "Se 100%"}, {"frequency_cm-1": 225, "symmetry": "E (⊥ c)", "relative_intensity": 100, "raman_active": true, "kinetic_energy": "Se 52%, Sn 45%"}, {"frequency_cm-1": 232, "symmetry": "B1", "relative_intensity": null, "raman_active": true, "kinetic_energy": "Se 69%, Sn 31%"}, {"frequency_cm-1": 237, "symmetry": "E (⊥ c)", "relative_intensity": 16, "raman_active": true, "kinetic_energy": "Se 59%, Sn 35%"}, {"frequency_cm-1": 258, "symmetry": "B2 (∥ c)", "relative_intensity": 37, "raman_active": true, "kinetic_energy": "Ge 56%, Se 43%", "motion": "stretches Ge–Se"}, {"frequency_cm-1": 268, "symmetry": "E (⊥ c)", "relative_intensity": 30, "raman_active": true, "kinetic_energy": "Ge 54%, Se 40%", "motion": "stretches Ge–Se"}, {"frequency_cm-1": 272, "symmetry": "A2", "relative_intensity": null, "raman_active": false, "kinetic_energy": "Ge 58%, Se 42%", "motion": "stretches Ge–Se"}, {"frequency_cm-1": 307, "symmetry": "E (⊥ c)", "relative_intensity": 19, "raman_active": true, "kinetic_energy": "Ge 59%, Se 34%", "motion": "stretches Ge–Se"}]}, "structure": {"cell": {"a": 5.866, "c": 9.937}, "sites": [["Sn", "2e", 0, 0, 0], ["Ge", "2b", 0.5, 0, 0.25], ["Se", "8n", 0.2611, 0.2757, 0.6258]], "relaxed_in": "r²SCAN+rVV10", "starting_structure": "a calculated one from the Alexandria database"}, "ground_state": {"method": "r²SCAN+rVV10", "program": "dft", "energy_above_hull_meV_per_atom": 39, "magnetic_order": "none"}, "notes_on_the_results": {"notes": ["The Born charges, as means over directions and each element's atoms, are 3.13 for Sn, 2.77 for Ge and −1.48 for Se. A line's dipole needn't follow from the mean Born charges, since their principal values run from 1.78 to 3.48 for Ge and from −2.62 to −0.87 for Se.", "The remaining notes are on the crystal's structure and ground state.", "At its size, the gap in r²SCAN+rVV10 is typically 20 to 40% too narrow, by our tests, and can be under half the real one."]}, "run_times": {"this_property": ["r²SCAN+rVV10 finite-difference Γ-point phonons with their ground state (12 atoms, 64 k-points): 1.8 min on 16 vCPUs (Intel Xeon).", "r²SCAN DFPT permittivity and Born charges with their ground state (12 atoms, 64 k-points, 512-point k-mesh for the density and further k-points of its own for the field's response): 2.2 min on 16 vCPUs (AMD EPYC).", "Together these used 65 vCPU-minutes."]}}